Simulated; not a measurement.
{"formula": "Sc3AuSi3", "space_group": "C2/m", "property": "Mössbauer parameters", "of": {"nucleus": "197Au"}, "method": {"name": "r²SCAN", "program": "dft", "known_error": "Those of linear gold(I) were 11 to 38% too small, and those of square-planar gold(III) up to 1.9 mm/s off, most of all where the measured one is near zero."}, "notes": ["Spin–orbit coupling is left out, which can move the gradients at and beside Au. In our tests it moved some heavy elements' by next to nothing, and Bi's in Bi₂Se₃ by over half.", "The line was fitted to shifts from −1.47 to +2.45 mm/s, so one outside that range may be further off."], "caution": "The crystal's structure or ground state is in some doubt; see the notes after the results.", "values": {"sites": {"Au": {"isomer_shift_mm_per_s": null, "quadrupole_splitting_mm_per_s": 1.67, "Vzz_1e21_V_per_m2": 15.6, "asymmetry": 0.26, "Vzz_axis": "along c"}}}, "structure": {"cell": {"a": 10.019, "b": 4.086, "c": 13.02, "beta": 109.7}, "sites": [["Sc", "4i", 0.0226, 0, 0.3726], ["Sc", "4i", 0.1054, 0, 0.9261], ["Sc", "4i", 0.2359, 0, 0.2182], ["Au", "4i", 0.2608, 0, 0.6119], ["Si", "4i", 0.3775, 0, 0.4544], ["Si", "4i", 0.3862, 0, 0.9257], ["Si", "4i", 0.4819, 0, 0.7768]], "relaxed_in": "r²SCAN", "starting_structure": "a calculated one from the Alexandria database"}, "ground_state": {"method": "r²SCAN", "program": "dft", "energy_above_hull_meV_per_atom": 28, "magnetic_order": "none"}, "notes_on_the_results": {"notes": ["The parameters are for atoms at rest. Velocities are for the γ ray of 77.3 keV. The splitting has the sign of eQVzz, for the ground level's tabulated quadrupole moment Q of +547 mb (Stone, IAEA, INDC(NDS)-0833, 2021).", "At Au the isomer shift comes out as +4.38 mm/s.", "By Löwdin's projections in the DFT code, Au's d orbitals hold 9.51 electrons, and dxy + dx²−y² − (dxz + dyz)/2 − dz² is −0.04, with z along the axis of Vzz. These counts move charge from anions to cations, so they compare only between sites with like neighbours, and to about 0.03 electron. A positive imbalance makes Vzz more positive, but uneven p orbitals, which aren't counted, often outweigh it.", "The isomer shift is against a source in Pt, from the density at the nucleus by a straight line that is fitted to the measured shifts of 12 sites. It misses those by nearly a fifth of their range, so the shift isn't given as a value.", "The remaining notes are on the crystal's structure and ground state.", "Another structure of this formula, one built by analogy with a form of Sc₃PtSi₃, in space group Pnma, lies 23 meV per atom below the crystal."]}, "run_times": {"this_property": ["r²SCAN single point with electric field gradients (14 atoms, 800 k-points): 2.3 min on 4 vCPUs (Intel Xeon).", "r²SCAN single point with electric field gradients on a coarser k-mesh as a check (14 atoms, 400 k-points): 98 s on 4 vCPUs (Intel Xeon).", "r²SCAN single point (14 atoms, 400 k-points): 22 s on 16 vCPUs (AMD EPYC).", "Together these used 22 vCPU-minutes."]}}